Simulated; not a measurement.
{"formula": "Mg2Sn2As3P", "space_group": "C2", "property": "Seebeck coefficient against doping and temperature", "of": {"carriers": "electrons"}, "method": {"name": "Boltzmann equation at a constant relaxation time, on HSE06's bands with spin–orbit coupling, as our own script fitted them to its levels and r²SCAN's", "program": "The DFT code and BoltzTraP2 26.3.1"}, "notes": ["BoltzTraP2 interpolated the bands from 369 k-points that symmetry leaves distinct, and misses further points near the edges by about 2 meV.", "Each mass is that of one parabolic band with as many electrons and the same conductivity or Seebeck coefficient.", "The values without an axis are for grains of all orientations side by side. In so low a symmetry the axes are the conductivity's principal ones, which are found anew at each doping and temperature.", "While one sign of carrier conducts, the coefficient depends on how the relaxation time changes with energy, and not on its length. The second set of values has scattering in proportion to the density of states, which in doped crystals missed measurements by more, nearly always falling short, and sometimes had the wrong sign.", "Doping only moves the Fermi level in the static crystal's bands, which is crude at 10²¹ per cm³. Phonon drag and polarons are left out, and whether the crystal can be so doped or so heated isn't calculated.", "The remaining notes are on the crystal's structure and ground state.", "The gap in r²SCAN+rVV10 is typically 20 to 30% too narrow, by our tests."], "caution": "Some of these results are doubtful; see the notes after them.", "values": {"net_doping_per_cm3": [1e+18, 1e+19, 1e+20, 1e+21], "seebeck_coefficient_microvolt_per_K": {"300 K": [-222, -76, -33, null], "600 K": [-313, -140, -81, null], "900 K": [-386, -208, -137, null]}, "seebeck_coefficient_with_scattering_by_density_of_states_microvolt_per_K": {"300 K": [-171, -41, 27, null], "600 K": [-253, -84, 24, null], "900 K": [-308, -126, 3, null]}, "seebeck_coefficient_by_axis_microvolt_per_K": {"best conducting": {"300 K": [-222, -76, -33, null], "600 K": [-313, -140, -81, null], "900 K": [-385, -206, -141, null]}, "second": {"300 K": [-222, -77, -34, null], "600 K": [-314, -141, -84, null], "900 K": [-389, -211, -144, null]}, "third": {"300 K": [-222, -76, -32, null], "600 K": [-313, -140, -76, null], "900 K": [-385, -206, -125, null]}}, "conductivity_over_relaxation_time_1e18_per_ohm_m_s": {"300 K": [0.22, 2.0, 12, null], "600 K": [0.2, 1.8, 11, null], "900 K": [0.17, 1.6, 9.8, null]}, "conductivity_over_relaxation_time_by_axis_1e18_per_ohm_m_s": {"best conducting": {"300 K": [0.24, 2.1, 12, null], "600 K": [0.21, 1.9, 12, null], "900 K": [0.18, 1.7, 10, null]}, "second": {"300 K": [0.22, 2.0, 12, null], "600 K": [0.2, 1.8, 11, null], "900 K": [0.17, 1.6, 10, null]}, "third": {"300 K": [0.22, 1.9, 11, null], "600 K": [0.19, 1.8, 10, null], "900 K": [0.17, 1.5, 9.1, null]}}, "undoped_seebeck_coefficient_microvolt_per_K": {"900 K": -522}, "undoped_seebeck_coefficient_with_scattering_by_density_of_states_microvolt_per_K": {"900 K": -814}, "undoped_seebeck_coefficient_by_axis_microvolt_per_K": {"best conducting": {"900 K": -442}, "second": {"900 K": -542}, "third": {"900 K": -596}}, "undoped_conductivity_over_relaxation_time_1e18_per_ohm_m_s": {"900 K": 0.00046}, "undoped_conductivity_over_relaxation_time_by_axis_1e18_per_ohm_m_s": {"best conducting": {"900 K": 0.00051}, "second": {"900 K": 0.00045}, "third": {"900 K": 0.00042}}, "undoped_carriers_of_each_sign_per_cm3": {"900 K": 2100000000000000.0}, "fermi_level_above_the_conduction_band_bottom_eV": {"300 K": [0.01, 0.13, 0.45, null], "600 K": [-0.05, 0.11, 0.41, null], "900 K": [-0.14, 0.06, 0.35, null]}, "conductivity_mass_in_electron_masses": {"300 K": [0.13, 0.14, 0.24, null], "600 K": [0.14, 0.15, 0.25, null], "900 K": [0.16, 0.18, 0.29, null]}, "seebeck_mass_in_electron_masses": {"300 K": [0.12, 0.12, 0.24, null], "600 K": [0.12, 0.13, 0.3, null], "900 K": [0.14, 0.16, 0.39, null]}, "highest_power_factor_over_relaxation_time_1e10_W_per_m_K2_s": {"300 K": 2.1, "600 K": 17, "900 K": 47}, "doping_at_that_power_factor_per_cm3": {"300 K": 1e+20, "600 K": 2e+20, "900 K": 3e+20}, "seebeck_coefficient_at_that_power_factor_microvolt_per_K": {"300 K": -39, "600 K": -99, "900 K": -146}, "with_a_coefficient_of_at_least_100_microvolt_per_K": {"highest_power_factor_over_relaxation_time_1e10_W_per_m_K2_s": {"300 K": 1.3, "600 K": 3.6}, "doping_at_that_power_factor_per_cm3": {"300 K": 3e+18, "600 K": 1e+19}, "seebeck_coefficient_at_that_power_factor_microvolt_per_K": {"300 K": -134, "600 K": -133}}, "gap_of_these_bands_eV": 1.46}, "structure": {"cell": {"a": 13.186, "b": 6.044, "c": 6.004, "beta": 116.86}, "sites": [["Mg", "4c", 0.121, 0, 0.8629], ["Sn", "4c", 0.1242, 0.5105, 0.3777], ["As", "2a", 0, 0.2578, 0], ["As", "4c", 0.2502, 0.2579, 0.7533], ["P", "2b", 0, 0.7493, 0.5]], "relaxed_in": "r²SCAN+rVV10", "starting_structure": "a calculated one from the Open Quantum Materials Database"}, "ground_state": {"method": "r²SCAN+rVV10", "program": "dft", "energy_above_hull_meV_per_atom": 2, "magnetic_order": "none"}, "notes_on_the_results": {"notes": ["The bands are r²SCAN's, corrected by a fit to HSE06's own levels at 50 k-points. Near the edges the fit misses a point that is left out of it by about 2 meV, on average.", "The bands have a gap of 1.46 eV, against a gap of 1.16 eV in r²SCAN with spin–orbit coupling.", "Within 0.3 eV of their bottom, the conduction bands have minima at Γ (one valley).", "The undoped values hang on the gap, and the coefficient above all on the assumption that electrons and holes have the same relaxation time. At 900 K they hold only for a perfect crystal, since a real one's defects can outnumber so few carriers. At 900 K the coefficient can be tens of μV/K off, since the sums count no state over 18 kT from the Fermi level. At 300 and 600 K the gap is too wide for the sums to give them.", "A null Seebeck coefficient at one doping is where the Fermi level would lie over 0.5 eV beyond the gap, which wasn't calculated.", "The highest power factor is sought among the dopings of 10¹⁷ to 10²¹ per cm³ that give the coefficient the carriers' own sign, and leave the Fermi level within 0.5 eV of the gap. At 300, 600 and 900 K it is still rising at one of those limits. At 300 and 600 K its coefficient is under 100 μV/K in size, so the carriers' own conduction of heat would leave a poor thermoelectric."], "on_the_method": {"known_error": "In our only tests with gaps over 1 eV in r²SCAN, on three oxides and TiCoSb, whose gaps reach 2.2 eV, it fell short of all 14 measured coefficients, typically by a third."}}, "run_times": {"this_property": ["r²SCAN single point, 2 runs (8 atoms): 10 s (50 k-points) and 17 s (200 k-points) on 4 vCPUs (AMD EPYC).", "r²SCAN single point with band energies, 2 runs (8 atoms, 50 k-points): 8 s (bands at 5 k-points) and 20 s (bands at 106 k-points) on 4 vCPUs (AMD EPYC).", "r²SCAN+SOC single point with band energies, 7 runs (8 atoms, 50 k-points): from 11 s (bands at 7 k-points) to 33 s (bands at 87 k-points) on 16 vCPUs (AMD EPYC), summing to 3.0 min.", "Gaussian-process model of a hybrid's correction to the bands, 3 runs: 2 to 3 s each on 4 vCPUs (AMD EPYC), summing to 7 s.", "HSE06+SOC single point with band energies, 2 runs (8 atoms, 16 k-points, light settings): 3.1 min (bands at 19 k-points) and 3.4 min (bands at 24 k-points) on 16 vCPUs (AMD EPYC).", "BoltzTraP2, band interpolation and Boltzmann transport (8 atoms, 16 bands, 369 irreducible k-points): 27 s on 4 vCPUs (AMD EPYC).", "BoltzTraP2, band interpolation and search for valleys (8 atoms, 16 bands, 369 irreducible k-points): 18 s on 4 vCPUs (AMD EPYC).", "Together these used 2.7 vCPU-hours."]}}